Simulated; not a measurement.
{"film": "amorphous In–Si oxide (In:Si = 5:1)", "defect": "an oxygen vacancy", "series": "Oxygen vacancies in amorphous In–Si oxide (In:Si = 5:1), from site to site", "method": "Plane-wave PAW DFT in our DFT code, at the one k-point (¼, ¼, ¼) and at the film's own fixed lattice. r²SCAN found the structures, with the middle of a smooth cutoff at 330 eV in the searches and then at 540 eV. HSE06, DD-PBE0 and HISS are single points at those structures, at 510 eV. DD-PBE0 has 1/ε∞ = 0.274 of exact exchange, by the film's calculated ε∞, and HISS is a double range-separated hybrid. An even number of electrons was relaxed without spin, and then tested for a lower magnetic state in r²SCAN, but in the hybrids only at saddles with a narrow gap. \"HSE06, relaxed\" is no single point, but has each structure converged again in HSE06. At each charge DFT relaxed starting structures about the site, and for a full shell that stayed there a learned potential proposed more. The lowest form at the site was taken, which needn't be the lowest in the cell. Where hops were searched, it then settled, step by step, into any lower minimum that it reaches with its electrons kept, either over less than 0.2 eV or, if that minimum is no hop away, by a way no higher than its lowest hop. Values are for the settled form unless they say otherwise. A vacancy lies at that O site of the perfect film which is left over when all O are matched to those by the least movement, so it can move while trapped electrons stay on some of the same metals. An ionised one often settles at another site, and its main level then includes that move. Annealing, which wasn't done, would let an ionised one find lower sites and the glass close up further about it, and so raise its levels. Where no other start held two electrons, some moved metals or an O by 1 to 3 Å to make room for them, and how fast such a form arises is unknown. A formation energy has the Fermi level at the conduction edge, counts O from ½O₂ and H from ½H₂ at rest, and has Kumagai and Oba's correction for a charge's images. A level (q/q′) is the Fermi level at which those charges tie. Levels are counted from the same method's conduction edge in the perfect cell, with its atoms at rest, so a negative one is in the gap and a positive one in the band. That edge is at Γ, from a 2×2×2 mesh. Electrons that spread over more than a quarter of the atoms are the band's, and give no value. Atoms' shares and charges, lengths and harmonic wavenumbers are r²SCAN's. A free energy adds the ideal gas and three modes for each atom that comes or goes, and no other change in the film's vibrations or edges. To see whether the glass itself had relaxed, each full shell's form was undone, with any missing O put back in the best of up to 25 holes. A form one hop away wasn't, and may include such a gain. It's the end of one of the lowest few hops, and others may end lower. A metal counts as bonded to O and to H within 2.65 and 2.45 Å for In and 2.15 and 1.95 Å for Si. A bond to O is broken or made if it passes that by 0.15 Å on both sides. Coordinates are in Å from the O, the vacant site, the H or the middle of two H.", "film's_making": "The film is modelled by 6 cubic and periodic cells of 155 atoms, with no surface and no hydrogen of their own. They're fully oxidised (In at +3, Si at +4), so no cation dopes them, and they have no carriers. A learned potential cooled each from a melt, at 30 K/ps from 1,900 to 700 K, at no pressure. Its cations began mixed at random, and cells so small can't show whether they would separate. r²SCAN relaxed the cells to zero pressure, though a cube keeps a shear stress, mostly of 1 to 2 GPa, and aged them: it put a vacancy (neutral, and +2) or a proton at each O, or a hydride beside each metal atom, relaxed, undid that and relaxed again, and kept forms that were over 0.04 eV lower with no O–O or metal–metal bond. A wider search can still find lower ones. A sputtered or ALD film isn't made so, and its structure may differ.", "known_errors": "A random sample of defects was repeated, across some tens of amorphous oxides of In or Sn with various other cations. At the same structures, 34 r²SCAN levels differed in VASP by 0.03 eV, and 70 formation energies by 0.05 (root mean squares; 2 and 4% of the gap). From each method's conduction edge, 136 levels lay on average 0.53 eV higher in r²SCAN than in the RPA with G₀W₀'s edge, and 0.38 higher in HSE06 (20 and 14% of G₀W₀'s gap). DD-PBE0's and HISS's differed from the RPA's by 2 and 4% of it (root mean squares), though their gaps are 19 and 23% wider. None of those was a one-electron level, or that of a hydroxyl's own search. The following tests are of the same methods in amorphous In–Ga–Zn oxides, and not in this film. At 34 sites r²SCAN's search was repeated with twice the effort and another seed. Of their 60 forms, 49 kept their energy within 0.05 eV. Seven came out lower, by up to 0.4 eV (about 30% of r²SCAN's gap), and four higher, by up to 0.75. Forms in five compositions were relaxed again in cells eight times as large, in r²SCAN at the lower cutoff and with no new search. Some bare vacancies then gave their electrons to the band, and fell by 0.4 to 1.5 eV (30% of r²SCAN's gap or more), so the small cell can hold forms that a film wouldn't. They were all three neutral ones whose filled level lay within 0.3 eV of the conduction edge, three of 13 from there to 0.7, and seven of nine at +1 within 0.6, but none of 13 deeper forms. With electrons kept at the defect, 39 levels moved by 0.05 eV (root mean square; 4% of that gap), and 81 formation energies by 0.06, but 20 others, in which more than five atoms move over 0.5 Å, by 0.18 (15%). Where the ionised vacancy barely stays at its site, how far it settles depends on the search. ", "lab_check": "Nothing that this method gives for defects in this film has been checked against measurements. Against six measured amorphous oxides with Sn or Mg, HSE06's gaps were on average 31% too narrow, and HISS's and DD-PBE0's 12 and 15% off (root mean squares). What follows is of the same method in oxides of In, Ga and Zn alone. We found no measured thermodynamic level or formation energy of this defect in an amorphous film, so those and their trends with composition are unchecked. In crystalline ZnO, each method makes the vacancy deep, with no stable +1 charge, as is observed. Its filled level's depth there was 32% (1.0 eV) less than its absorption peak's energy in HSE06, which misses our bar of 0.8 eV, and 9 to 11% less in DD-PBE0 and HISS. With no bar set, 53 neutral vacancies' filled levels in amorphous InGaZnO₄ were compared with the mean optical depths of states in two sorts of transistor, which were put down to vacancies only by comparison with DFT. On average HSE06's were 17 and 31% too shallow, DD-PBE0's 36 and 13% too deep, and HISS's within 15%. HSE06's gap of amorphous InGaZnO₄ is 21% under measured ones, and DD-PBE0's and HISS's are 8 to 9% over.", "cell": {"atoms": "In50 Si10 O95", "side_Å": 12.6, "film's_density_g/cm³": 6.14}, "site": "cell 1, site 68 (In2Si), an O that was chosen at random, apart from its cell's others", "that_O_in_the_perfect_film": {"its_metals_(and_how_many_O_each_has)": "Si at 1.61 Å (4 O), In at 2.15 Å (6 O), In at 2.17 Å (6 O)", "Bader_charge_e": -1.53, "electron's_potential_energy_over_the_mean_at_O_eV": 0.01, "atoms_within_3.5_Å_xyz": "O 0.00 0.00 0.00; Si -0.43 1.33 0.80; In 1.42 -1.61 0.12; In -0.63 -0.13 -2.07; O -0.24 2.57 -0.24; O -1.96 1.25 1.26; O 0.36 -2.19 -1.60; O 0.47 1.70 2.12; O 1.83 -0.81 1.99; O 1.19 0.67 -2.54; O -0.32 -2.72 1.12; O -2.47 -1.08 -1.33; In -1.52 -2.82 -0.61; O 3.07 -0.65 -1.00; Si 2.67 0.59 -1.98"}, "cell's_gap_eV": {"r²SCAN": 1.48, "HSE06": 2.46, "DD-PBE0": 3.38, "HISS": 3.41, "HSE06, relaxed": 2.51}, "calculated_static_permittivity_in_the_correction": 13.7, "charges": [{"charge": "+2", "starting_structures": "27", "film's_change": {"furthest_move": "O by 1.62 Å", "move_over_0.5_Å": "12 O, 2 Si and 3 In", "bonds_broken": "7 In–O", "bonds_made": "8 In–O and 1 Si–O"}, "atoms_within_3.5_Å_xyz": "In -0.66 0.47 -1.71; O -1.84 -0.70 -0.52; O 1.30 -0.05 -1.66; O 0.28 2.09 -0.38; In 1.67 -1.74 -0.18; O 1.85 -0.69 1.63; Si -0.50 2.31 1.02; O 0.35 1.65 2.24; O -2.00 1.81 0.81; O -0.33 -2.73 1.14; O 0.52 -2.71 -1.53; In -1.46 -2.78 -0.83; Si 2.82 0.36 -1.94", "formation_energy_eV": {"r²SCAN": 2.08, "HSE06": 2.12, "DD-PBE0": 2.93, "HISS": 3.14, "HSE06, relaxed": 2.23}, "of_which_the_images'_correction_in_r²SCAN_eV": 0.31}, {"charge": "+1", "starting_structures": "3, of which 1 gave electrons to the conduction band", "trapped_electrons": {"of_the_highest_filled_level": "Si with 3 O has 30% (and gains 0.60 e), In with 5 O has 5% (and gains 0.12 e)", "closest_of_those_metals": "Si–In at 3.57 Å, against 3.55 in the perfect film"}, "film's_change": {"furthest_move": "O by 0.78 Å", "move_over_0.5_Å": "2 O", "bonds_broken": "3 In–O", "bonds_made": "3 In–O"}, "trapped_electrons'_Kohn–Sham_level_eV": {"r²SCAN": -0.19, "HSE06": -0.57, "DD-PBE0": -1.37, "HISS": -1.1, "HSE06, relaxed": -0.89}, "formation_energy_eV": {"r²SCAN": 4.8, "HSE06": 4.91, "DD-PBE0": 5.38, "HISS": 5.83, "HSE06, relaxed": 4.95}, "of_which_the_images'_correction_in_r²SCAN_eV": 0.1}, {"charge": "0", "starting_structures": "28, of which 7 gave electrons to the conduction band", "trapped_electrons": {"of_the_highest_filled_level": "Si with 3 O has 26% (and gains 1.00 e), In with 5 O has 15% (and gains 0.38 e)", "closest_of_those_metals": "Si–In at 2.81 Å, against 3.55 in the perfect film"}, "film's_change": {"furthest_move": "O by 0.85 Å", "move_over_0.5_Å": "3 O", "bonds_broken": "1 In–O", "bonds_made": "3 In–O"}, "atoms_within_3.5_Å_xyz": "Si -0.35 0.98 0.84; In 1.20 -1.29 0.23; O -0.72 1.91 -0.45; In -0.72 0.05 -2.05; O -1.77 0.58 1.54; O 0.27 -2.02 -1.55; O 0.46 1.84 2.00; O 1.17 0.73 -2.42; O -0.41 -2.63 1.15; O -2.48 -0.98 -1.26; O 1.88 -0.94 2.20; In -1.56 -2.79 -0.63; O 3.08 -0.58 -0.93; Si 2.68 0.64 -1.93", "trapped_electrons'_Kohn–Sham_level_eV": {"r²SCAN": -0.58, "HSE06": -1.16, "DD-PBE0": -2.0, "HISS": -1.74, "HSE06, relaxed": -1.25}, "formation_energy_eV": {"r²SCAN": 5.01, "HSE06": 4.81, "DD-PBE0": 4.88, "HISS": 5.35, "HSE06, relaxed": 4.82}}], "level_(+2/0)_from_the_conduction_edge_eV": {"r²SCAN": 1.47, "HSE06": 1.35, "DD-PBE0": 0.98, "HISS": 1.11, "HSE06, relaxed": 1.29}, "stable_charge_at_the_conduction_edge,_before_any_hop": {"r²SCAN": "+2", "HSE06": "+2", "DD-PBE0": "+2", "HISS": "+2", "HSE06, relaxed": "+2"}, "those_methods_agree_on_it": true, "levels_with_every_charge_at_the_chosen_site_eV": {"(+2/+1)": {"r²SCAN": 2.72, "HSE06": 2.79, "DD-PBE0": 2.45, "HISS": 2.69, "HSE06, relaxed": 2.72}, "(+1/0)": {"r²SCAN": 0.21, "HSE06": -0.1, "DD-PBE0": -0.5, "HISS": -0.48, "HSE06, relaxed": -0.13}}, "correlation_energy_U_there,_the_second_electron's_level_less_the_first's_eV": {"r²SCAN": -2.52, "HSE06": -2.89, "DD-PBE0": -2.94, "HISS": -3.17, "HSE06, relaxed": -2.84}, "notes": ["At charge +2, the film doesn't go back once the defect is undone, but in r²SCAN stays 0.32 eV over where it began.", "At charge +1, in r²SCAN and HSE06, the highest filled level lies over the conduction edge or within 0.6 eV of it, so in a larger cell the band may take its electrons."], "note_on_the_runs": "A run of rough relaxations has up to four, with the time of all and the steps of the longest.", "run_times": ["rough r²SCAN relaxations of a search, in our DFT code, 27 runs (154 to 155 atoms): 141 to 909 s each on 4 vCPUs (AMD EPYC, Intel Xeon).", "relaxations with a learned potential, and not DFT, 2 runs (154 atoms): 8 to 10 s each on one shared H100.", "r²SCAN relaxation and single point, in our DFT code, 5 runs (154 to 155 atoms): 134 to 313 s each on 8 vCPUs (AMD EPYC, Intel Xeon).", "single points in HSE06, DD-PBE0, HISS, with the search for lower states, in our DFT code, 4 runs (154 to 155 atoms): 34 to 79 s each on one H100.", "HSE06 relaxation and single point, in our DFT code, 4 runs (154 to 155 atoms): 20 to 40 s each on one H100.", "the molecule O₂ in each method, in our DFT code (2 atoms): 195 s on 8 vCPUs (AMD EPYC).", "r²SCAN force constants by finite differences, in our DFT code (155 atoms): 204 s on 8 vCPUs (AMD EPYC).", "single points in r²SCAN, HSE06, DD-PBE0, HISS, with the search for lower states, in our DFT code (155 atoms): 99 s on one H100.", "single points in HSE06, with the search for lower states, in our DFT code (155 atoms): 33 s on one H100."]}